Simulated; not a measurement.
{"material": "amorphous SiO₂/largely crystalline HfO₂ with an oxide layer of 75% Mg and 25% Sc", "family": "dipole layers between amorphous silica and largely crystalline hafnia", "design": {"dopant": "Mg", "codopant": "Sc", "share": 25}, "added_cations_1e14_per_cm2": {"Mg": 5.44, "Sc": 1.81}, "method": "Learned potentials made this structure. NEP89 quenched the two films, and PET-MAD relaxed them, and then, with every mass set to 25 u, melted the middle of the stack at 5000 K, held it at 3200 K for 4.5 ps, cooled it to 1400 K in 9 ps and then to 100 K, and relaxed it. r²SCAN at 500 eV (PAW, Γ point, dipole correction) then relaxed it for up to 12 steps, towards 0.12 eV/Å. Atoms tagged 0 stayed where the potentials put them, and those tagged 2 moved as one body. The undoped stacks' and crystalline oxides' values were calculated beforehand in the DFT code, with the same PAW files. A threshold shift is the vacuum step of a blank, which is the same stack with a layer of HfO₂, less this stack's.", "check_against_measurements": "This method missed its check: for six elements, differences between mean shifts were 0.32 V off, where 0.25 was allowed and predicting no change gives 0.44. That supports a large change's direction, and not its size. The other quantities are unchecked. Measured with Sc alone, in other stacks: −0.05 V for a whole film of its oxide, with fixed charge taken out (Adachi et al., ECS Transactions 11(4), 157, 2007).", "limits": "There is no silicon channel, gate metal or fixed charge, and the layer was put at the interface by hand. The potentials have no explicit long-range electrostatics. PET-MAD's energies favour large dipoles more than r²SCAN's do, so it probably exaggerates differences between layers. The slab's free faces can set its gap. The melt's height is fixed by an assumed volume for each oxide, which the added thickness mostly repeats.", "note": "This is one small glass. Its step scatters from glass to glass by 0.6 to 1.2 V, depending on the layer, so only the mean of many is a prediction. A state's shares are as the DFT code divides it among the atoms, and another division would give other shares.", "zero_of_the_shifts": "The blank only adds HfO₂ to HfO₂, which should shift nothing, yet its vacuum step lies 0.26 ± 0.05 V from that of the stack with no layer, for an unknown cause. So the zero of these shifts is unsure by about that much, and those from the blank were mostly more negative than the measured ones.", "threshold_shift_of_all_cells_V": {"mean": -0.385, "standard_error": 0.079, "cells": 128, "mean_from_the_stack_with_no_layer": -0.121}, "r2SCAN": {"vacuum_step_hafnia_less_silica_eV": -0.134, "slab_gap_eV": 3.891, "highest_filled_state_shares": {"Si": 0.0, "O": 0.93, "Hf": 0.04, "Mg": 0.02, "Sc": 0.0}, "lowest_empty_state_shares": {"Si": 0.14, "O": 0.62, "Hf": 0.02, "Mg": 0.22, "Sc": 0.01}, "threshold_shift_V": -1.466, "largest_force_left_eV_per_angstrom": 0.074, "dopants": {"Mg": {"effective_coordination_number": 4.32, "oxygen_bond_angstrom": 2.029, "share_of_its_oxygens_on_Si": 0.2, "share_of_its_oxygens_on_Hf": 0.8}, "Sc": {"effective_coordination_number": 5.08, "oxygen_bond_angstrom": 2.088, "share_of_its_oxygens_on_Si": 0.44, "share_of_its_oxygens_on_Hf": 0.56}}, "Si_O_Si_bridges": 45, "oxygens_on_one_Si": 6, "O_O_bonds": 0}, "structure_from_the_learned_potentials": {"cell_angstrom": [10.5, 10.5, 28.0], "elements": "Si Si Si Si O Si O O O O O O O O Si O Si O O O O Si Si O Si O Si Si O Si O Si O O Si O O Si Si O Si O O O Si O Si O O O O O O O O Si O O O Si O O O O O O Si O O O Si O O O O Hf Hf Hf O O Hf O Hf O Hf O O Hf O O Hf Hf O O Hf Hf O O Hf Hf O O O O Hf O O Hf O Hf O O Hf O O O O O O O Hf O O O O Hf Hf O O O O O Hf Hf O O O O O O O O Hf Hf O O O O Mg O Mg Mg Mg Mg O O Sc O Mg O Sc", "tags": "10110101010010101001100110010000001010010001110011011111001011010101111012222222211112211112212111111122111221212121221211121121221112221212222211111111111111111", "positions_angstrom": [[4.37, 9.977, 13.589], [0.029, 0.477, 6.262], [4.202, 1.131, 11.038], [1.367, 1.046, 9.896], [0.359, 4.674, 5.622], [9.394, 2.627, 11.098], [9.82, 3.483, 7.644], [8.494, 1.42, 11.681], [0.684, 6.24, 7.832], [7.032, 9.677, 11.893], [0.181, 1.954, 5.61], [3.672, 9.9, 7.914], [9.96, 7.535, 10.275], [10.15, 7.222, 5.633], [4.433, 3.866, 9.562], [7.643, 7.976, 5.711], [10.277, 6.251, 9.251], [6.54, 6.491, 7.509], [8.519, 3.264, 5.342], [4.857, 10.496, 10.087], [1.184, 8.117, 12.206], [5.299, 6.483, 8.521], [2.772, 0.63, 7.312], [3.702, 8.687, 12.789], [8.292, 10.361, 11.253], [7.267, 3.893, 7.564], [9.726, 9.904, 8.782], [2.048, 5.088, 11.102], [4.418, 3.445, 8.013], [9.18, 8.419, 6.138], [9.658, 9.838, 5.462], [4.358, 3.107, 6.442], [4.987, 6.878, 5.431], [2.139, 1.494, 8.54], [0.426, 3.811, 13.481], [1.559, 10.446, 6.47], [5.834, 9.687, 14.169], [0.732, 6.16, 6.202], [6.57, 6.749, 5.921], [5.204, 7.984, 9.15], [3.713, 6.039, 6.093], [9.44, 8.628, 7.757], [3.912, 6.239, 7.697], [4.805, 2.603, 10.568], [4.186, 9.236, 9.32], [2.934, 6.379, 11.574], [8.556, 4.02, 8.519], [9.779, 0.637, 7.706], [4.512, 0.801, 12.586], [9.236, 7.386, 13.088], [2.232, 6.563, 5.7], [0.266, 2.1, 10.407], [5.346, 5.243, 9.627], [9.572, 9.607, 11.976], [8.465, 3.288, 9.944], [10.096, 8.052, 11.879], [7.074, 5.351, 5.271], [8.817, 5.601, 8.842], [9.786, 3.628, 12.308], [9.993, 3.36, 6.033], [0.663, 5.361, 10.332], [2.566, 1.025, 10.986], [3.708, 4.437, 5.745], [0.616, 10.101, 9.627], [3.584, 1.677, 6.354], [0.699, 2.444, 14.273], [7.146, 3.866, 5.939], [2.95, 4.227, 10.1], [2.962, 8.659, 10.237], [8.418, 10.151, 9.664], [2.709, 8.008, 11.701], [5.812, 2.971, 5.709], [9.374, 0.062, 17.247], [0.691, 6.568, 22.676], [7.694, 6.567, 22.669], [4.194, 10.449, 21.199], [5.943, 2.613, 22.299], [7.694, 10.45, 21.2], [5.943, 4.084, 20.907], [9.446, 6.612, 20.714], [9.443, 2.613, 22.306], [5.998, 10.334, 17.042], [4.154, 9.345, 17.404], [7.685, 2.723, 18.72], [0.763, 9.508, 17.214], [5.945, 6.611, 20.714], [9.444, 4.084, 20.915], [4.207, 3.739, 16.634], [2.579, 0.152, 17.287], [4.124, 5.508, 19.12], [7.898, 9.227, 16.811], [7.694, 5.198, 21.196], [7.69, 3.761, 22.727], [0.726, 5.406, 19.023], [0.694, 5.2, 21.202], [7.713, 4.14, 17.187], [0.66, 2.753, 18.874], [0.674, 7.93, 18.797], [0.702, 4.099, 17.393], [2.463, 1.609, 18.634], [2.205, 2.78, 16.869], [4.272, 2.658, 18.384], [2.44, 1.364, 20.717], [2.442, 9.337, 20.915], [9.392, 1.53, 18.64], [0.708, 0.222, 19.011], [8.069, 0.144, 15.022], [0.692, 10.451, 21.202], [5.945, 1.361, 20.716], [5.75, 6.635, 18.563], [2.44, 6.615, 20.718], [6.2, 2.54, 16.59], [4.194, 5.199, 21.198], [9.51, 2.802, 16.834], [4.195, 6.566, 22.672], [4.136, 8.037, 18.926], [9.442, 9.335, 20.91], [4.194, 3.758, 22.725], [2.476, 5.365, 17.006], [5.944, 9.333, 20.91], [6.047, 1.429, 18.532], [7.675, 0.22, 19.095], [7.695, 5.437, 18.95], [0.693, 1.318, 22.677], [9.548, 5.42, 17.076], [9.441, 6.858, 18.538], [2.443, 2.612, 22.302], [0.75, 0.003, 15.516], [7.692, 9.009, 22.727], [0.69, 9.01, 22.727], [2.428, 8.117, 16.887], [0.167, 5.063, 14.454], [2.411, 6.777, 18.636], [2.442, 7.863, 22.303], [4.194, 9.008, 22.726], [0.694, 3.761, 22.729], [9.704, 8.04, 16.694], [7.694, 1.318, 22.676], [4.309, 0.207, 19.067], [4.193, 1.316, 22.671], [2.444, 4.085, 20.913], [9.443, 1.364, 20.72], [5.944, 7.861, 22.299], [9.442, 7.862, 22.3], [7.701, 5.089, 15.306], [7.572, 7.886, 18.297], [1.864, 4.238, 12.543], [5.827, 5.088, 17.164], [3.582, 4.162, 13.692], [4.358, 5.463, 14.837], [6.148, 0.894, 15.327], [2.268, 1.32, 15.266], [6.114, 6.293, 15.44], [9.771, 1.239, 15.377], [3.604, 10.379, 14.933], [5.082, 7.556, 16.661], [7.726, 9.132, 13.687], [7.544, 7.832, 15.27], [3.335, 6.759, 15.815], [3.889, 2.756, 14.94], [9.187, 6.366, 15.07]]}, "structure_after_r2SCAN": {"cell_angstrom": [10.5, 10.5, 28.0], "elements": "Si Si Si Si O Si O O O O O O O O Si O Si O O O O Si Si O Si O Si Si O Si O Si O O Si O O Si Si O Si O O O Si O Si O O O O O O O O Si O O O Si O O O O O O Si O O O Si O O O O Hf Hf Hf O O Hf O Hf O Hf O O Hf O O Hf Hf O O Hf Hf O O Hf Hf O O O O Hf O O Hf O Hf O O Hf O O O O O O O Hf O O O O Hf Hf O O O O O Hf Hf O O O O O O O O Hf Hf O O O O Mg O Mg Mg Mg Mg O O Sc O Mg O Sc", "tags": "10110101010010101001100110010000001010010001110011011111001011010101111012222222211112211112212111111122111221212121221211121121221112221212222211111111111111111", "positions_angstrom": [[4.367, 9.797, 13.45], [0.029, 0.477, 6.262], [4.178, 1.112, 11.025], [1.347, 1.052, 9.891], [0.359, 4.674, 5.622], [9.351, 2.605, 11.073], [9.82, 3.483, 7.644], [8.471, 1.385, 11.656], [0.684, 6.24, 7.832], [6.964, 9.62, 11.73], [0.181, 1.954, 5.61], [3.672, 9.9, 7.914], [9.998, 7.562, 10.18], [10.15, 7.222, 5.633], [4.409, 3.867, 9.556], [7.643, 7.976, 5.711], [10.27, 6.243, 9.222], [6.54, 6.491, 7.509], [8.519, 3.264, 5.342], [4.829, 10.508, 10.047], [1.178, 8.142, 12.122], [5.299, 6.483, 8.521], [2.772, 0.63, 7.312], [3.735, 8.539, 12.61], [8.242, 10.339, 11.2], [7.267, 3.893, 7.564], [9.726, 9.904, 8.782], [1.979, 5.015, 11.013], [4.418, 3.445, 8.013], [9.18, 8.419, 6.138], [9.658, 9.838, 5.462], [4.358, 3.107, 6.442], [4.987, 6.878, 5.431], [2.139, 1.494, 8.54], [0.43, 3.659, 13.378], [1.559, 10.446, 6.47], [5.816, 9.484, 13.989], [0.732, 6.16, 6.202], [6.57, 6.749, 5.921], [5.222, 7.987, 9.142], [3.713, 6.039, 6.093], [9.44, 8.628, 7.757], [3.912, 6.239, 7.697], [4.749, 2.623, 10.613], [4.187, 9.225, 9.298], [2.842, 6.322, 11.434], [8.556, 4.02, 8.519], [9.779, 0.637, 7.706], [4.497, 0.698, 12.544], [9.261, 7.236, 12.911], [2.232, 6.563, 5.7], [0.232, 2.101, 10.375], [5.333, 5.238, 9.621], [9.502, 9.546, 11.923], [8.42, 3.264, 9.92], [10.1, 8.027, 11.791], [7.074, 5.351, 5.271], [8.817, 5.601, 8.842], [9.722, 3.631, 12.261], [9.993, 3.36, 6.033], [0.579, 5.295, 10.29], [2.541, 1.024, 10.983], [3.708, 4.437, 5.745], [0.61, 10.103, 9.627], [3.584, 1.677, 6.354], [0.687, 2.208, 13.98], [7.146, 3.866, 5.939], [2.892, 4.197, 9.987], [2.922, 8.625, 10.125], [8.401, 10.184, 9.611], [2.67, 7.939, 11.57], [5.812, 2.971, 5.709], [9.342, -0.089, 16.879], [0.609, 6.348, 22.281], [7.613, 6.348, 22.274], [4.112, 10.229, 20.803], [5.861, 2.393, 21.904], [7.612, 10.231, 20.805], [5.862, 3.864, 20.511], [9.364, 6.392, 20.318], [9.361, 2.393, 21.91], [5.923, 10.166, 16.676], [4.062, 9.181, 16.982], [7.614, 2.51, 18.378], [0.69, 9.302, 16.862], [5.863, 6.392, 20.318], [9.362, 3.864, 20.52], [4.128, 3.574, 16.342], [2.464, -0.02, 16.955], [4.044, 5.29, 18.717], [7.813, 9.108, 16.617], [7.612, 4.979, 20.801], [7.608, 3.541, 22.331], [0.659, 5.209, 18.609], [0.612, 4.981, 20.806], [7.629, 3.945, 16.849], [0.56, 2.583, 18.458], [0.615, 7.744, 18.446], [0.619, 3.946, 16.945], [2.353, 1.44, 18.274], [2.133, 2.607, 16.517], [4.199, 2.456, 18.036], [2.358, 1.144, 20.321], [2.361, 9.117, 20.52], [9.339, 1.376, 18.263], [0.622, 0.037, 18.65], [8.036, -0.024, 14.711], [0.61, 10.231, 20.807], [5.864, 1.141, 20.321], [5.65, 6.456, 18.184], [2.358, 6.395, 20.323], [6.152, 2.371, 16.258], [4.112, 4.98, 20.802], [9.421, 2.633, 16.44], [4.113, 6.346, 22.276], [4.044, 7.84, 18.526], [9.361, 9.115, 20.515], [4.112, 3.538, 22.329], [2.449, 5.175, 16.612], [5.862, 9.113, 20.514], [5.959, 1.231, 18.169], [7.598, -0.039, 18.65], [7.606, 5.22, 18.587], [0.611, 1.098, 22.281], [9.424, 5.25, 16.757], [9.373, 6.668, 18.209], [2.362, 2.393, 21.907], [0.702, -0.259, 15.122], [7.61, 8.79, 22.331], [0.608, 8.791, 22.332], [2.334, 7.922, 16.49], [0.24, 4.804, 14.492], [2.344, 6.587, 18.247], [2.36, 7.643, 21.908], [4.112, 8.788, 22.33], [0.612, 3.541, 22.334], [9.608, 7.868, 16.395], [7.612, 1.098, 22.28], [4.239, -0.003, 18.671], [4.111, 1.096, 22.276], [2.362, 3.866, 20.518], [9.361, 1.144, 20.324], [5.862, 7.642, 21.904], [9.361, 7.642, 21.904], [7.65, 4.908, 14.958], [7.487, 7.681, 17.992], [1.82, 4.131, 12.413], [5.752, 4.912, 16.786], [3.625, 3.896, 13.389], [4.327, 5.296, 14.425], [6.179, 0.774, 15.004], [2.219, 1.093, 15.0], [6.05, 6.108, 15.084], [9.744, 1.009, 15.035], [3.572, 10.114, 14.79], [4.986, 7.371, 16.277], [7.686, 8.925, 13.496], [7.476, 7.639, 15.033], [3.271, 6.568, 15.41], [3.856, 2.531, 14.665], [9.112, 6.213, 14.867]]}, "run_times": ["melt and quench of 2 cells with the learned potential PET-MAD, 64 runs (161 atoms): 1,972 to 5,791 s each on 4 vCPUs (AMD EPYC, Intel Xeon).", "r²SCAN relaxation, 128 runs (161 atoms): 85 to 767 s each on 16 vCPUs (AMD EPYC, Intel Xeon).", "HSE06 single point, 4 runs (161 atoms): 411 to 1,130 s each on 16 vCPUs (AMD EPYC, Intel Xeon)."]}